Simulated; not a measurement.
{"formula": "YSc5In3", "space_group": "P6_3/mcm", "property": "magnetic ground state among collinear orders", "method": {"name": "r²SCAN", "program": "dft", "known_error": "On metals with no moment on V to Ni or in an f shell in our tests, it told rightly whether a magnet has a net moment or is an antiferromagnet in 4 of 7, gave moments to 7 of 18 that have no magnetic order, and made weak magnets' moments several times too large. Its competing phases and elements may have used any of our builds. Put on one zero, their energies agreed within 0.13 meV per atom in nine of ten, but about one magnetic run in fifty ended in another state."}, "notes": ["The moments are spins alone, and a site's is that within a sphere whose radius is about 0.4 of its atom's shortest bond.", "A label such as Sc1 counts that element's sites, in the structure's order.", "The polarisation is averaged over about 0.1 eV."], "caution": "Some of these results are doubtful; see the notes after them.", "values": {"magnetic_order": "ferromagnetic", "kind_of_order_is_decided_in_this_method": true, "net_moment_μB_per_formula_unit": 2.72, "magnetisation_T": 0.15, "site_moments_μB": {"Y": 0.27, "Sc1": 0.43, "Sc2": 0.24, "In": -0.05}, "spin_polarisation_at_fermi_level_percent": 77, "list_of_orders": [{"order": "parallel spins", "energy_meV_per_magnetic_atom": 0}, {"order": "no moments", "energy_meV_per_magnetic_atom": 19.8}]}, "structure": {"cell": {"a": 8.806, "c": 6.422}, "sites": [["Y", "2b", 0, 0, 0], ["Sc", "4d", "1/3", "2/3", 0], ["Sc", "6g", 0.3389, 0, 0.25], ["In", "6g", 0.6662, 0, 0.25]], "relaxed_in": "r²SCAN", "starting_structure": "a calculated one from the Alexandria database"}, "ground_state": {"method": "r²SCAN", "program": "dft", "energy_above_hull_meV_per_atom": 19}, "notes_on_the_results": {"notes": ["By their coarse meshes of k-points, the list's energies can be several meV off.", "DFT often gives a metal weak moments that the real one lacks, so this one's may not be real.", "This is the lowest state found from ten collinear starts. The list's distances and energies, per Y or Sc atom, are from rougher runs with fewer k-points, on the structure relaxed from parallel spins. With the two compared states relaxed and with the full k-points, the best other state lies 20 meV per Y or Sc atom higher."]}}